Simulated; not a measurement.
{"formula": "Y3Rh3Si2", "space_group": "Pnma", "property": "relaxed structure and formation energy", "method": {"name": "r²SCAN", "program": "dft", "known_error": "On alloys and other crystals with few anions or none in our tests, it missed measured formation enthalpies by 0.05 eV per atom and volumes by 1.5% on average. Its competing phases and elements may have used any of our builds. Put on one zero, their energies agreed within 0.13 meV per atom in nine of ten, but about one magnetic run in fifty ended in another state."}, "notes": ["A learned potential took the relaxation's first steps, and DFT finished it. No distortion of lower symmetry was looked for, except any that an order of spins or orbitals brings, so the crystal may be unstable against one.", "The hull is built from a list of measured and predicted phases of these elements, in the same method. Most of those were relaxed by a learned potential and then loosely by DFT, which in a few left the potential's cell as it was.", "In our tests the cohesive energies of 22 transition metals missed by 0.4 eV per atom on average, and a compound carries its elements' errors in proportion.", "The states at the Fermi level are averaged over about 0.1 eV.", "A label such as Y1 counts that element's sites, in the structure's order.", "The formation energy is relative to hcp Y (ferromagnetic in r²SCAN, unlike the real metal; the moments lower that metal by about 40 meV per Y atom), fcc Rh and diamond Si.", "Our list of phases has no other structure of this formula, so none was compared."], "values": {"formation_energy_eV_per_atom": -1.075, "energy_above_hull_meV_per_atom": 0, "cohesive_energy_eV_per_atom": 5.83, "band_gap_eV": 0.0, "states_at_fermi_level_per_eV_per_atom": 0.5, "unenhanced_sommerfeld_coefficient_mJ_per_K2_per_mol_of_atoms": 1.18, "density_g_per_cm3": 6.83, "volume_Å3_per_atom": 19.19, "magnetic_order": "none", "dimensions_of_bonding": 3, "is_polar": false, "nearest_neighbours_Å": {"Rh–Si": 2.37, "Y–Rh": 2.84}, "neighbours": {"Y1": "5 Rh at 2.84 to 3.12 Å, 4 Si (2 at 3.05 and 2 at 3.10 Å) and 6 Y (2 at 3.53, 2 at 3.69 and 2 at 3.75 Å)", "Y2": "7 Rh at 2.96 to 3.31 Å, 3 Si (1 at 2.96, 1 at 3.01 and 1 at 3.04 Å) and 4 Y at 3.52 to 3.75 Å [1 more Si at 3.42 Å]", "Rh1": "2 Si at 2.52 Å (120° apart) and 7 Y at 2.84 to 3.11 Å", "Rh2": "3 Si (1 at 2.37, 1 at 2.39 and 1 at 2.43 Å), 6 Y at 2.96 to 3.31 Å and 3 Rh (1 at 2.96 and 2 at 3.24 Å)", "Si": "4 Rh at 2.37 to 2.52 Å and 5 Y at 2.96 to 3.10 Å [1 more Y at 3.42 Å]"}, "shortest_distances_of_other_pairs_Å": {"Si–Si": 3.81}, "lowest_mixture_of_other_formulas": [{"formula": "Y4Rh4Si3", "space_group": "C2/c", "share_of_atoms": 0.917, "formation_energy_eV_per_atom": -1.093, "structure_is_by_analogy": true}, {"formula": "YRh", "space_group": "Pm-3m", "share_of_atoms": 0.083, "formation_energy_eV_per_atom": -0.874, "structure_is_from": "the Materials Project"}], "energy_above_that_mixture_meV_per_atom": 0}, "structure": {"cell": {"a": 7.544, "b": 14.699, "c": 5.539}, "sites": [["Y", "4c", 0.168, 0.25, 0.1099], ["Y", "8d", 0.0272, 0.1072, 0.636], ["Rh", "4c", 0.3205, 0.25, 0.5877], ["Rh", "8d", 0.1661, 0.0379, 0.1006], ["Si", "8d", 0.1248, 0.6018, 0.8713]], "relaxed_in": "r²SCAN", "before_relaxation": {"source": "a calculated one from the Alexandria database", "space_group": "Pnma", "cell": {"a": 7.555, "b": 14.792, "c": 5.551}, "sites": [["Y", "4c", 0.1689, 0.25, 0.1107], ["Y", "8d", 0.0267, 0.1075, 0.6332], ["Rh", "4c", 0.3195, 0.25, 0.594], ["Rh", "8d", 0.1686, 0.0374, 0.0996], ["Si", "8d", 0.1232, 0.6031, 0.8724]]}}, "notes_on_the_results": {"notes": ["The relaxed crystal is itself among the listed phases, one built by analogy with a form of Ce₃Rh₃Si₂.", "No lower state came from starting with parallel spins."]}, "run_times": {"relaxation_and_ground_state": ["The learned potential PET-MAD, first guess at the structure, which DFT may not use (32 atoms): 15 s on 4 vCPUs (AMD EPYC).", "r²SCAN single point (32 atoms, 18 k-points, spin-polarised): 91 s on 4 vCPUs (Intel Xeon).", "r²SCAN single point, 4 runs (32 atoms): from 6 s (60 k-points, light settings) to 38 s (168 k-points) on 16 vCPUs, summing to 86 s.", "r²SCAN relaxation (32 atoms, 64 k-points, 5 steps): 46 s on 16 vCPUs (Intel Xeon).", "r²SCAN single point with band energies (32 atoms, 80 k-points, bands at 110 k-points): 98 s on 16 vCPUs (Intel Xeon).", "Together these used 68 vCPU-minutes."]}}